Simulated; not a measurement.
{"formula": "Nd3S4", "space_group": "I-43d", "property": "band gap", "method": {"name": "HSE06, without phonons or spin–orbit coupling", "program": "our DFT code", "known_error": "In our tests HSE06 closed several narrow gaps, of up to 0.3 eV, and an optical one of 0.75 eV. A zero can also be false where the real crystal has a lower symmetry."}, "notes": ["The calculation keeps the crystal's symmetry, so it could miss a gap that needs orbitals or charges to order, or atoms to pair.", "The remaining notes are on the crystal's structure and ground state.", "Nd is calculated as trivalent, with its 4f electrons held in the core, so their moment and levels are left out. Its PAW file is pslibrary's, regenerated with an added f projector that was set by agreement with VASP."], "caution": "The crystal's structure or ground state is in some doubt; see the notes after the results.", "structure": {"cell": {"a": 8.588}, "sites": [["Nd", "12a", 0.375, 0, 0.25], ["S", "16c", 0.0739, 0.0739, 0.0739]], "relaxed_in": "r²SCAN", "starting_structure": "a calculated one from the Materials Project"}, "values": {"band_gap_eV": 0.0}, "ground_state": {"method": "r²SCAN", "program": "our DFT code", "energy_above_hull_meV_per_atom": 39, "band_gap_eV": 0.0, "magnetic_order_without_4f_moments": "none"}, "notes_on_the_results": {"notes": ["The remaining notes are on the crystal's structure and ground state.", "Learned potentials relaxed some other structures of this formula and put them higher, and DFT didn't calculate them, so one may still be lower."]}, "run_times": {"this_property": ["Our DFT code, HSE06 single point with band energies (14 atoms, 4×4×4 k-mesh, bands at 2 k-points): 1.7 min on 16 vCPUs (AMD EPYC)."]}}